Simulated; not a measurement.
{"material": "ZrO2 with La on 6.25% of the cation sites and compensating vacancies on 1.56% of the O sites, as a (111) film at 0% biaxial strain", "wanted": "its permittivity, stiffness and piezoelectric constants", "series": ["Fluorite oxides with 2 La on cation sites and 1 anion vacancy, in a cell of 32 formula units, as a (111) film at 0% strain: the host changes", "ZrO2 with 2 X on cation sites and 1 anion vacancy, in a cell of 32 formula units, as a (111) film at 0% strain: the element X changes", "ZrO2 with 2n La on cation sites and n anion vacancies, in a cell of 32 formula units, as a (111) film at 0% strain: the number n changes", "ZrO2 with 2 La on cation sites and 1 anion vacancy, in a cell of 32 formula units, as a (111) film: the strain changes"], "method": "Plane-wave PAW DFT in our DFT code, at 0 K, in a neutral periodic cell of 32 formula units, Zr30La2O63, with a smooth cutoff centred at 570 eV (510 in HSE06). Structures were searched with the learned potential PET-MAD, and relaxed on the forces of r²SCAN+rVV10. The cations are in one fixed quasi-random arrangement. Vacancies and guest anions are on the lowest sites that a search of each stress-free phase found. The search for the tetragonal phase leans against forms in which Hf and Zr lose their eighth bond, so such a form can lie lower. The film is a bulk cell with no surfaces, whose plane is held at this strain from the same composition's stress-free polar phase (positive is tensile). It can stretch and shear out of that plane. The other phases are clamped to that plane, each in the lowest of the orientations that fit it best. One that wasn't found may last in an orientation that fits less well. Values in r²SCAN, PBEsol and LDA are each relaxed again in that functional, on its own lattice. Gaps are between the last filled and the first empty level on four k-points that include Γ, after a search for lower electronic states, and HSE06's are on the r²SCAN+rVV10 structures. Optical permittivities and Born charges are by perturbation theory, on k-points that our DFT code refines. The ions' harmonic response, the stiffness and the Berry phases are by finite differences on the k-point (¼, ¼, ¼).", "definitions": "Permittivities are relative and at fixed strain, stiffnesses are at fixed field, and piezoelectric constants are the proper ones. All are those of one domain, with no part from moving walls, hopping defects or a change of phase. Axes 1, 2 and 3 are x, y and z, which lie along or near each cell's a, b and c. In the polar phase a is the long axis, and c points along the polarisation as counted from the fluorite structure. The tetragonal phase has a cell like the fluorite's, and its fourfold axis is that of its largest shift, which is usually a. d33f is along the normal of the film, with the plane across it clamped. A mean is a third of the trace. Stiffnesses are the slopes of the stress in the strained state, and C13 is that of σ3. The effective polar frequency is that at which one vibration with all the Born charges' strength would give the ions' part of the permittivity. The shifts are means along axis 3, for a field or a strain along it, and linearity is tested only there. Coordinations are Hoppe's effective ones.", "known_errors": ["Mean errors of r²SCAN+rVV10 against measurements at room temperature, with marks that were set beforehand: monoclinic and polar fluorites' static permittivity, 17% on 4 values (mark 25%); bulk yttria-stabilised zirconia's static permittivity, 21% on 4 values (mark 20%) and 44% on 1 change with doping, which misses; doped tetragonal and cubic films' static permittivity, 41% on 6 values (mark 25%), which misses; yttria-stabilised zirconia's optical permittivity, 9% on 1 value (mark 10%).", "For HfO2 and its alloys alone, the sizes were off by these amounts: static permittivity −31 to +145% (8 values).", "For ZrO2 and its alloys alone, the sizes were off by these amounts: static permittivity −11 to +27% (6 values); optical permittivity +9% (1 value).", "Laboratories differ by up to about half on these permittivities. Stiffnesses, piezoelectric constants, strained films and uncompensated vacancies weren't checked against measurements.", "Against denser k-meshes, in one or two doped cells, the semilocal permittivities, stiffnesses and e33 moved by 0.2% at most, and the shears' e by under 2%, but the one k-point splits tetragonal HfO2's two equal principal values by up to 6%.", "In 16 polar cells VASP, along our DFT code's patterns of shifts, differed on average by 2.9% in the ions' part of ε33, 3.7% in e33 and 0.6% in C33.", "In 3 doped hafnias, the standard deviation between two or three quasi-random arrangements was 0 to 2% in the monoclinic phase's mean static permittivity, 1 to 5% in the polar one's, 18 to 39% in the tetragonal one's and 7 to 43% in e33.", "In 5 doped zirconias, the standard deviation between two or three quasi-random arrangements was 0 to 1% in the monoclinic phase's mean static permittivity, 1 to 10% in the polar one's, 2 to 7% in the tetragonal one's and 3 to 32% in e33."], "doubts": ["Some of these results are doubtful; see the notes after them."], "phases": {"polar orthorhombic (Pca2₁)": {"mean_static_permittivity": {"r²SCAN+rVV10": 26.2, "r²SCAN": 27.2, "PBEsol": 27.6, "LDA": 25.8}, "static_permittivity_normal_to_the_film": {"r²SCAN+rVV10": 26.5, "r²SCAN": 27.4, "PBEsol": 27.8, "LDA": 26.1}, "static_permittivity_11_22_33": {"r²SCAN+rVV10": [22.4, 27.3, 29.1], "r²SCAN": [23.0, 28.5, 30.0], "PBEsol": [23.6, 29.3, 29.9], "LDA": [22.0, 27.2, 28.3]}, "mean_optical_permittivity": {"r²SCAN+rVV10": 5.01, "r²SCAN": 4.98, "PBEsol": 5.46, "LDA": 5.45}, "e33_C_per_m2": {"r²SCAN+rVV10": -1.62, "r²SCAN": -1.43, "PBEsol": -1.52, "LDA": -1.77}, "e31_C_per_m2": {"r²SCAN+rVV10": -1.63, "r²SCAN": -1.9, "PBEsol": -1.47, "LDA": -1.07}, "e32_C_per_m2": {"r²SCAN+rVV10": -1.91, "r²SCAN": -1.88, "PBEsol": -1.75, "LDA": -1.69}, "e15_C_per_m2": {"r²SCAN+rVV10": -0.29, "r²SCAN": -0.37, "PBEsol": -0.28, "LDA": -0.17}, "e24_C_per_m2": {"r²SCAN+rVV10": 0.69, "r²SCAN": 0.68, "PBEsol": 0.73, "LDA": 0.75}, "d33f_pm_per_V": {"r²SCAN+rVV10": -3.62, "r²SCAN": -3.88, "PBEsol": -3.18, "LDA": -2.59}, "C11_C22_C33_GPa": {"r²SCAN+rVV10": [340, 352, 353], "r²SCAN": [318, 352, 356], "PBEsol": [331, 344, 344], "LDA": [367, 361, 355]}, "C23_C13_C12_GPa": {"r²SCAN+rVV10": [120, 106, 133], "r²SCAN": [120, 98, 123], "PBEsol": [120, 108, 133], "LDA": [128, 124, 152]}, "C44_C55_C66_GPa": {"r²SCAN+rVV10": [82, 76, 107], "r²SCAN": [80, 70, 102], "PBEsol": [76, 71, 102], "LDA": [81, 80, 110]}, "gap_eV": {"r²SCAN+rVV10": 3.84, "r²SCAN": 3.88, "PBEsol": 3.39, "LDA": 3.37, "HSE06": 4.91}, "lattice_constants_A": {"r²SCAN+rVV10": [5.297, 5.088, 5.134], "r²SCAN": [5.313, 5.1, 5.149], "PBEsol": [5.281, 5.078, 5.122], "LDA": [5.235, 5.042, 5.082]}, "what_explains_them_in_r²SCAN+rVV10": {"volume_per_cation_site_A3": 34.59, "density_g_per_cm3": 6.035, "by_element": {"La": {"coordination": 6.6, "bond_A": 2.396, "bader_charge_e": 2.14, "mean_born_charge_e": 4.31, "shift_against_O_pm_per_MV_per_cm": 1.15, "shift_against_O_pm_per_percent_of_strain": -2.11}, "Zr": {"coordination": 6.6, "bond_A": 2.144, "bader_charge_e": 2.68, "mean_born_charge_e": 5.35, "shift_against_O_pm_per_MV_per_cm": 1.02, "shift_against_O_pm_per_percent_of_strain": -1.16}, "O": {"coordination": 3.3, "bond_A": 2.149, "bader_charge_e": -1.35, "mean_born_charge_e": -2.68}}, "mean_stress_in_the_plane_GPa": 0.2, "anions'_mean_polar_shift_A": 0.275, "vacancies'_and_guest_anions'_sites": [{"what": "anion vacancy", "bonded_sites": ["La", "Zr", "Zr"], "nearest_dopant_A": 2.0}], "effective_polar_frequency_per_cm": 291, "ions'_part_of_the_permittivity_33": {"linear": 24.1, "between fields of ±1 MV/cm": 24.1}, "with_the_ions_clamped": {"e33_C_per_m2": 0.61, "C33_GPa": 408}, "ions'_part_of_e33_C_per_m2": {"linear": -2.24, "between strains of ±0.5%": -2.23}}}, "tetragonal (P4₂/nmc)": {"orientation": "It has its fourfold axis at about 55° to the film's normal.", "mean_static_permittivity": {"r²SCAN+rVV10": 48.8, "r²SCAN": 51.2, "PBEsol": 48.3, "LDA": 45.3}, "static_permittivity_normal_to_the_film": {"r²SCAN+rVV10": 49.0, "r²SCAN": 48.7, "PBEsol": 47.2, "LDA": 49.3}, "static_permittivity's_principal_values": {"r²SCAN+rVV10": [21.0, 59.3, 66.1], "r²SCAN": [20.7, 60.5, 72.4], "PBEsol": [22.6, 57.9, 64.5], "LDA": [23.5, 48.8, 63.7]}, "mean_optical_permittivity": {"r²SCAN+rVV10": 5.04, "r²SCAN": 5.0, "PBEsol": 5.5, "LDA": 5.52}, "gap_eV": {"r²SCAN+rVV10": 4.38, "r²SCAN": 4.41, "PBEsol": 3.89, "LDA": 3.87, "HSE06": 5.51}, "lattice_constants_A": {"r²SCAN+rVV10": [5.239, 5.128, 5.126], "r²SCAN": [5.264, 5.142, 5.137], "PBEsol": [5.217, 5.116, 5.113], "LDA": [5.157, 5.074, 5.077]}, "share_of_Hf_and_Zr_with_eight_bonds_of_those_that_vacancies_allow": {"r²SCAN+rVV10": 0.88, "r²SCAN": 0.8, "PBEsol": 0.88, "LDA": 0.95}, "what_explains_them_in_r²SCAN+rVV10": {"angles_deg": [89.6, 90.7, 90.2], "volume_per_cation_site_A3": 34.42, "density_g_per_cm3": 6.063, "by_element": {"La": {"coordination": 7.2, "bond_A": 2.42, "bader_charge_e": 2.15, "mean_born_charge_e": 4.27, "shift_against_O_pm_per_MV_per_cm": 1.79}, "Zr": {"coordination": 6.5, "bond_A": 2.151, "bader_charge_e": 2.69, "mean_born_charge_e": 5.41, "shift_against_O_pm_per_MV_per_cm": 2.42}, "O": {"coordination": 3.3, "bond_A": 2.159, "bader_charge_e": -1.35, "mean_born_charge_e": -2.71}}, "mean_stress_in_the_plane_GPa": 1.3, "anions'_mean_tetragonal_shift_along_a_b_c_A": [0.26, 0.03, 0.04], "vacancies'_and_guest_anions'_sites": [{"what": "anion vacancy", "bonded_sites": ["La", "Zr", "Zr", "Zr"], "nearest_dopant_A": 2.1}], "effective_polar_frequency_per_cm": 204, "ions'_part_of_the_permittivity_33": {"linear": 54.5, "between fields of ±1 MV/cm": 56.8}}}, "monoclinic (P2₁/c)": {"orientation": "It has its long axis (when stress-free) at about 55° to the film's normal, its twofold axis at about 55° to the film's normal and the normal within its obtuse angle.", "mean_static_permittivity": {"r²SCAN+rVV10": 22.7, "r²SCAN": 22.9, "PBEsol": 23.1, "LDA": 21.8}, "static_permittivity_normal_to_the_film": {"r²SCAN+rVV10": 24.5, "r²SCAN": 24.8, "PBEsol": 24.8, "LDA": 23.2}, "static_permittivity's_principal_values": {"r²SCAN+rVV10": [20.6, 22.0, 25.6], "r²SCAN": [20.7, 22.6, 25.5], "PBEsol": [21.2, 22.8, 25.4], "LDA": [20.4, 21.4, 23.8]}, "mean_optical_permittivity": {"r²SCAN+rVV10": 5.05, "r²SCAN": 5.02, "PBEsol": 5.5, "LDA": 5.5}, "gap_eV": {"r²SCAN+rVV10": 3.85, "r²SCAN": 3.92, "PBEsol": 3.41, "LDA": 3.36, "HSE06": 4.89}, "lattice_constants_A": {"r²SCAN+rVV10": [5.112, 5.316, 4.974], "r²SCAN": [5.134, 5.329, 4.984], "PBEsol": [5.099, 5.308, 4.957], "LDA": [5.048, 5.271, 4.923]}, "what_explains_them_in_r²SCAN+rVV10": {"angles_deg": [89.1, 94.0, 89.5], "volume_per_cation_site_A3": 33.71, "density_g_per_cm3": 6.193, "by_element": {"La": {"coordination": 6.2, "bond_A": 2.369, "bader_charge_e": 2.12, "mean_born_charge_e": 4.36, "shift_against_O_pm_per_MV_per_cm": 0.67}, "Zr": {"coordination": 6.5, "bond_A": 2.129, "bader_charge_e": 2.67, "mean_born_charge_e": 5.3, "shift_against_O_pm_per_MV_per_cm": 0.6}, "O": {"coordination": 3.3, "bond_A": 2.13, "bader_charge_e": -1.34, "mean_born_charge_e": -2.66}}, "mean_stress_in_the_plane_GPa": -7.0, "vacancies'_and_guest_anions'_sites": [{"what": "anion vacancy", "bonded_sites": ["La", "Zr", "Zr"], "nearest_dopant_A": 2.1}], "effective_polar_frequency_per_cm": 323, "ions'_part_of_the_permittivity_33": {"linear": 17.3, "between fields of ±1 MV/cm": 17.3}}}}, "r²SCAN+rVV10_structure_of_the_polar_phase": {"cell_A": [[10.594, 0.002, 0.01], [-0.006, 10.175, 0.01], [-0.006, 0.002, 10.268]], "fractional_positions": {"La": "0.9930 0.0002 0.9932; 0.7534 0.5064 0.7507", "Zr": "0.9849 0.9909 0.5012; 0.0203 0.7523 0.7451; 0.0191 0.7566 0.2483; 0.9880 0.4889 0.0003; 0.9847 0.4898 0.4974; 0.0125 0.2601 0.7483; 0.0169 0.2623 0.2547; 0.7626 0.9843 0.7434; 0.7666 0.9951 0.2555; 0.7394 0.7673 0.0183; 0.7365 0.7610 0.4931; 0.7664 0.4905 0.2497; 0.7332 0.2571 0.0027; 0.7349 0.2552 0.4994; 0.4854 0.9918 0.9980; 0.4834 0.9939 0.4967; 0.4971 0.7630 0.7400; 0.5140 0.7579 0.2477; 0.4869 0.4887 0.0059; 0.4872 0.4874 0.5042; 0.5138 0.2515 0.7518; 0.5159 0.2580 0.2517; 0.2596 0.9916 0.7504; 0.2660 0.9923 0.2488; 0.2386 0.7534 0.9993; 0.2341 0.7576 0.4965; 0.2673 0.4854 0.7494; 0.2686 0.4913 0.2541; 0.2351 0.2627 0.0056; 0.2347 0.2558 0.5005", "O": "0.8534 0.8377 0.8660; 0.8848 0.8496 0.6219; 0.8683 0.8575 0.3756; 0.8764 0.8477 0.1339; 0.9490 0.5866 0.8184; 0.8260 0.5953 0.5475; 0.9373 0.5864 0.3082; 0.8109 0.5849 0.0490; 0.8727 0.3396 0.8807; 0.8846 0.3542 0.6208; 0.8645 0.3570 0.3753; 0.8854 0.3612 0.1290; 0.9258 0.0851 0.7865; 0.8094 0.0806 0.5581; 0.9345 0.0926 0.3214; 0.8077 0.0976 0.0846; 0.6130 0.8587 0.8737; 0.6282 0.8875 0.6229; 0.6135 0.8912 0.3745; 0.6325 0.9007 0.1269; 0.5858 0.6445 0.5932; 0.6861 0.6626 0.3146; 0.5728 0.6564 0.0729; 0.6081 0.3776 0.8824; 0.6270 0.3784 0.6208; 0.6180 0.3958 0.3746; 0.6345 0.3922 0.1276; 0.6758 0.1403 0.8314; 0.5676 0.1503 0.5762; 0.6787 0.1590 0.3249; 0.5604 0.1590 0.0746; 0.3631 0.8567 0.8711; 0.3794 0.8590 0.6182; 0.3641 0.8564 0.3705; 0.3904 0.8565 0.1201; 0.4601 0.5892 0.8264; 0.3295 0.5973 0.5794; 0.4364 0.5935 0.3289; 0.3240 0.5917 0.0766; 0.3649 0.3575 0.8757; 0.3844 0.3539 0.6260; 0.3684 0.3574 0.3781; 0.3837 0.3552 0.1283; 0.4286 0.0865 0.8206; 0.3166 0.0922 0.5742; 0.4322 0.0921 0.3232; 0.3166 0.0881 0.0694; 0.1241 0.8766 0.8631; 0.1345 0.8927 0.6193; 0.1149 0.8927 0.3739; 0.1464 0.8814 0.1298; 0.1967 0.6507 0.8211; 0.0746 0.6541 0.5696; 0.1846 0.6564 0.3232; 0.0666 0.6605 0.0661; 0.1190 0.3896 0.8768; 0.1363 0.3919 0.6272; 0.1188 0.3938 0.3772; 0.1379 0.4060 0.1277; 0.1718 0.1485 0.8338; 0.0673 0.1601 0.5679; 0.1856 0.1584 0.3246; 0.0762 0.1787 0.0861"}}, "notes_on_the_results": {"doubts": ["In r²SCAN+rVV10 the monoclinic cell lies 25% of the way from the pure phase to the polar phase, so its permittivity can be far from an undistorted one's."]}, "run_times": ["one phase's search with PET-MAD, and its r²SCAN+rVV10 relaxations in our DFT code, 6 runs (95 atoms): 707 to 3,604 s each on 4 vCPUs (AMD EPYC).", "one phase's r²SCAN+rVV10 relaxations in our DFT code as a clamped film, with starts and steps from PET-MAD, 3 runs (95 atoms): 141 to 1,372 s each on 8 vCPUs (Intel Xeon).", "r²SCAN+rVV10 relaxations and responses to fields and strains, for 3 phases, in our DFT code (95 atoms): 7,209 s on 16 vCPUs (Intel Xeon).", "the phases relaxed again in r²SCAN, in our DFT code, with steps from PET-MAD (95 atoms): 656 s on 8 vCPUs (Intel Xeon).", "r²SCAN relaxations and responses to fields and strains, for 3 phases, in our DFT code (95 atoms): 1,750 s on 16 vCPUs (AMD EPYC).", "the phases relaxed again in PBEsol, in our DFT code, with steps from PET-MAD (95 atoms): 198 s on 8 vCPUs (AMD EPYC).", "PBEsol relaxations and responses to fields and strains, for 3 phases, in our DFT code (95 atoms): 1,124 s on 16 vCPUs (Intel Xeon).", "the phases relaxed again in LDA, in our DFT code, with steps from PET-MAD (95 atoms): 224 s on 8 vCPUs (Intel Xeon).", "LDA relaxations and responses to fields and strains, for 3 phases, in our DFT code (95 atoms): 1,495 s on 16 vCPUs (Intel Xeon).", "HSE06 single points in our DFT code, with a search for lower electronic states (95 atoms): 1,319 s on 16 vCPUs (Intel Xeon)."]}